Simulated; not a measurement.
{"reaction": "HfCl4 + HF → HfFCl3 + HCl", "what": "Exchange of Cl in hafnium tetrachloride with HF, in the gas", "about": "Each species is calculated as one uncharged molecule in vacuum, in its lowest form found, whatever its form in a real solid, liquid or vapour. Molecules are chosen to fill series, and some have never been made.", "series": ["Exchange of Cl in MCl4 with HF, in the gas", "Exchange of X in HfX4 with HF, in the gas", "Exchange of Cl in HfCl4 with a co-reactant, in the gas"], "method": {"program": "The DFT code, in Gaussian basis sets, with all electrons and scalar relativity (X2C).", "structures": "Shapes, conformers and spins were searched with the learned potential OrbMol-v2. The lowest few of each spin were then relaxed in PBE0-D3(BJ), which also gave the harmonic vibrations. That used x2c-TZVPPall on C and H, and the energies' basis on other atoms.", "energies": "Single points on those structures, each with a search for lower electronic states, in x2c-TZVPPall (quadruple zeta from K on) with added diffuse functions, and with no counterpoise correction. Open shells are unrestricted, and so is a singlet where that lowers it. Each species has the spin that is lowest in ωB97M-V, which is the main method. ωB97M(2) is a double hybrid.", "CCSD(T)": "On restricted Hartree–Fock orbitals, in x2c-TZVPPall, plus MP2's change on going to x2c-QZVPPall with added diffuse functions. Hf to Hg instead have cc-pwCVTZ-PP and cc-pwCVQZ-PP, with core potentials. The valence is correlated, with any shells just under it, and the rest is frozen. It isn't extrapolated to a complete basis.", "thermal_terms": "An ideal gas at 1 bar, of rigid rotors with PBE0-D3(BJ)'s unscaled harmonic vibrations. The entropy of modes under about 100 cm⁻¹ is damped by Grimme's formula. Only one conformer counts, so entropies and free energies of floppy molecules are rough. All the methods share these terms, and the spin–orbit shift.", "charges_and_bond_orders": "Intrinsic charges and spin populations come from the DFT code's own form of intrinsic atomic orbitals, and bond orders are Wiberg–Mayer indices in similar orbitals.", "spin_orbit_coupling": "Its shift is that of self-consistent two-component PBE0, in a triple-zeta basis with spin–orbit core potentials on heavy atoms. A light degenerate radical has its first-order lowering instead, and a free F, Cl or Br atom has its hydride's shift plus that lowering (an atom's from the DFT code's built-in PBE atom)."}, "check_against_measurements": "On 30 measured exchange enthalpies (nearly all the mean, per ligand, of replacing all of a centre's halides, methyls or hydrides with HF or water), ωB97M-V is off by a mean of 5 kJ/mol (11%), and passes the marks that were set beforehand. Its changes between like molecules are 19% off, and 58 of the 58 clear ones have the right sign. The other methods' mean errors are PBE0-D3(BJ) 15% on 32, r²SCAN-D4 10% on 32, ωB97M(2) 9.7%, CCSD(T) 7.6%. Cases that the two ωB97M functionals were probably fitted to don't count for those.", "check_of_the_search": "Of 139 random reactions that were searched again, with 2.5 times the effort and other random starts, 0 of 263 species and 2 of 32 saddles came out over 4 kJ/mol lower. The largest fall in a barrier was 41 kJ/mol (13%). The reaction enthalpies moved by a mean of 0.1 kJ/mol (0.04%). That leaves out 1 whose repeat hadn't ended.", "products_less_reactants": {"enthalpy_at_298_K_kJ_per_mol": {"ωB97M-V": -23.8, "PBE0-D3(BJ)": -17.3, "r²SCAN-D4": -25.3, "ωB97M(2)": -21.1, "CCSD(T)": -25.0}, "agreement": "The 5 values agree on its sign. They span 8 kJ/mol, or 33% of ωB97M-V's.", "its_parts_kJ_per_mol": {"ωB97M-V electronic energy": -18.4, "spin–orbit shift": 0.2, "PBE0-D3(BJ) zero-point energy": -4.7, "heating to 298 K": -0.9}, "PBE0-D3(BJ)_entropy_at_298_K_J_per_mol_K": 15, "ωB97M-V_Gibbs_energy_at_1_bar_kJ_per_mol": {"298 K": -28, "500 K": -32, "700 K": -36}, "D3(BJ)_dispersion's_part_of_PBE0's_value_kJ_per_mol": 3.9}, "barrier": {"path": "One step, in the reactant's spin, in which one molecule of the co-reactant binds to the centre, and passes a hydrogen to the leaving ligand's donor atom. No other mechanism was searched, and one may be faster. Any complex of the two reactants isn't calculated here. Where a Lewis acid meets a base such as NH3 or H2O, the barrier from their complex can be higher by 100 kJ/mol or more.", "search": "It's the lowest found in 16 tries with the learned potential OrbMol-v2, refined in PBE0-D3(BJ). It was followed downhill to both sides in PBE0-D3(BJ) too.", "check_against_measurements": "This kind of step is unchecked, as the check had no such case. A check on 9 measured activation energies (of β-hydride elimination from alkyls of B, Al and Ga, and of the decay of SiH4, Si2H6 and GeH4) missed its marks, as only 5 gave a saddle in PBE0. With ωB97M-V added for such saddles, 9 of the same cases give one, and ωB97M-V is off by a mean of 10 kJ/mol (6.3%), and most on Si2H6, whose saddle lies under its products. Its changes between like molecules are 83% off, and too few are clear for a verdict.", "notes": ["The saddle lies below the separate reactants, which first bind to each other."], "from_the_separate_reactants_to_the_saddle_without_tunnelling": {"enthalpy_at_298_K_kJ_per_mol": {"ωB97M-V": 0.0, "PBE0-D3(BJ)": -0.9, "r²SCAN-D4": -12.1, "ωB97M(2)": 3.7, "CCSD(T)": 4.7}, "agreement": "The 5 values disagree on its sign. They span 17 kJ/mol.", "its_parts_kJ_per_mol": {"ωB97M-V electronic energy": 8.8, "spin–orbit shift": 0.4, "PBE0-D3(BJ) zero-point energy": -4.0, "heating to 298 K": -5.2}, "PBE0-D3(BJ)_entropy_at_298_K_J_per_mol_K": -128, "ωB97M-V_Gibbs_energy_at_1_bar_kJ_per_mol": {"298 K": 38, "500 K": 65, "700 K": 91}, "D3(BJ)_dispersion's_part_of_PBE0's_value_kJ_per_mol": -5.2}, "saddle_in_PBE0-D3(BJ)": {"imaginary_wavenumber_cm⁻¹": 442, "breaking": [{"bond": "F–H", "length_Å": 1.198, "order": 0.31}, {"bond": "Hf–Cl", "length_Å": 2.637, "order": 0.43}], "forming": [{"bond": "Cl–H", "length_Å": 1.503, "order": 0.53}, {"bond": "Hf–F", "length_Å": 2.079, "order": 0.45}], "moving_hydrogen's_intrinsic_charge_e": 0.34, "centre's_intrinsic_charge_e": 1.33, "atoms_Å": "Hf 0.000 0.000 0.000; Cl 1.006 -1.986 -0.582; Cl -0.854 0.433 -2.457; Cl 1.139 0.560 1.933; Cl -2.126 -0.376 0.794; F 0.572 1.825 -0.814; H -0.024 1.503 -1.802"}}, "rates": {"method": "Transition-state theory for this one path, with no tunnelling or recrossing, for a free precursor molecule in 100 Pa of the co-reactant. It's capped where the step or its reverse would outrun the collisions of hard spheres 5 Å across. Where the two bind by over about 90 kJ/mol, most of the precursor can be held as their complex, and reacts more slowly than this. It's the forward rate alone, in the high-pressure limit, so a small molecule at a reactor's pressure can be far slower, and a surface far faster. The rates aren't checked against measurements, and an error of 10 kJ/mol changes one 8-fold at 300 °C. The methods share their entropies, whose error can be tenfold too, and isn't in the spread.", "200 °C": {"log10_of_the_rate_per_s": {"ωB97M-V": 3.2, "PBE0-D3(BJ)": 3.3, "r²SCAN-D4": 4.6, "ωB97M(2)": 2.8, "CCSD(T)": 2.7}, "spread_across_methods_in_powers_of_ten": 1.8, "in_ωB97M-V": {"set_by": "the saddle", "ΔH_kJ_per_mol": -1, "log10_of_the_prefactor_of_exp(−ΔH/RT)_per_s": 3.2}}, "300 °C": {"log10_of_the_rate_per_s": {"ωB97M-V": 3.3, "PBE0-D3(BJ)": 3.4, "r²SCAN-D4": 4.4, "ωB97M(2)": 3.0, "CCSD(T)": 2.9}, "spread_across_methods_in_powers_of_ten": 1.5, "in_ωB97M-V": {"set_by": "the saddle", "ΔH_kJ_per_mol": -1, "log10_of_the_prefactor_of_exp(−ΔH/RT)_per_s": 3.2}}, "400 °C": {"log10_of_the_rate_per_s": {"ωB97M-V": 3.3, "PBE0-D3(BJ)": 3.4, "r²SCAN-D4": 4.3, "ωB97M(2)": 3.0, "CCSD(T)": 3.0}, "spread_across_methods_in_powers_of_ten": 1.3, "in_ωB97M-V": {"set_by": "the saddle", "ΔH_kJ_per_mol": 0, "log10_of_the_prefactor_of_exp(−ΔH/RT)_per_s": 3.3}}}, "species": [{"species": "HfCl4", "name": "hafnium tetrachloride", "formula": "Cl4Hf", "spin": "singlet", "starts_relaxed": {"by the learned potential": 16, "by DFT, until clearly higher": 3}, "in_PBE0-D3(BJ)": {"bonds_to_the_centre": [{"ligand": "Cl", "count": 4, "distances_Å": {"Hf–Cl": 2.302}, "bond_order": 1.08, "relaxed_force_constant_N_per_m": 263, "ligand's_intrinsic_charge_e": -0.31}], "angles_degrees": {"Cl–Hf–Cl": [109, 110]}, "centre's_charge_e": {"intrinsic": 1.23, "Bader": 2.42}, "dipole_moment_D": 0.0, "highest_filled_level_eV": -9.7, "orbital_gap_eV": 7.6, "zero_point_energy_kJ_per_mol": 12.5, "entropy_at_298_K_J_per_mol_K": 368, "strongest_harmonic_infrared_bands_[cm⁻¹,km/mol]": [[103, 8], [397, 250]], "atoms_Å": "Hf 0.000 0.000 0.000; Cl 0.549 -2.233 0.125; Cl 0.094 0.694 -2.193; Cl 1.488 1.227 1.257; Cl -2.131 0.312 0.813"}}, {"species": "HF", "name": "hydrogen fluoride", "formula": "HF", "smiles": "F", "spin": "singlet"}, {"species": "HfFCl3", "name": "trichlorofluorohafnium", "formula": "Cl3FHf", "spin": "singlet", "starts_relaxed": {"by the learned potential": 16, "by DFT, until clearly higher": 3}, "in_PBE0-D3(BJ)": {"bonds_to_the_centre": [{"ligand": "F", "count": 1, "distances_Å": {"Hf–F": 1.871}, "bond_order": 0.89, "relaxed_force_constant_N_per_m": 451, "ligand's_intrinsic_charge_e": -0.45}, {"ligand": "Cl", "count": 3, "distances_Å": {"Hf–Cl": 2.309}, "bond_order": 1.06, "relaxed_force_constant_N_per_m": 261, "ligand's_intrinsic_charge_e": -0.33}], "angles_degrees": {"Cl–Hf–Cl": [110], "Cl–Hf–F": [109]}, "centre's_charge_e": {"intrinsic": 1.43, "Bader": 2.53}, "dipole_moment_D": 0.13, "highest_filled_level_eV": -9.7, "orbital_gap_eV": 7.83, "zero_point_energy_kJ_per_mol": 14.7, "entropy_at_298_K_J_per_mol_K": 370, "strongest_harmonic_infrared_bands_[cm⁻¹,km/mol]": [[101, 7], [146, 10], [386, 12], [396, 182], [676, 108]], "atoms_Å": "Hf 0.000 0.000 0.000; F 1.362 -1.029 -0.767; Cl 0.727 2.183 0.188; Cl -0.492 -0.853 2.088; Cl -1.865 -0.097 -1.358"}}, {"species": "HCl", "name": "hydrogen chloride", "formula": "HCl", "smiles": "Cl", "spin": "singlet"}], "run_times": ["search over shapes, conformers and spins, with the learned potential OrbMol-v2, 4 runs (2 to 5 atoms): 9 to 19 s each on 4 vCPUs (AMD EPYC).", "PBE0-D3(BJ) relaxations and vibrations, in the DFT code, 4 runs (2 to 5 atoms): 4 to 289 s each on 4 vCPUs (AMD EPYC).", "single points in four functionals, with PBE0's charges and bond orders, in the DFT code, 5 runs (2 to 7 atoms): 8 to 89 s each on 4 vCPUs (AMD EPYC).", "PBE0 single points without and with spin–orbit coupling, in the DFT code, 5 runs (2 to 7 atoms): 3 to 11 s each on 4 vCPUs (AMD EPYC).", "CCSD(T) in a triple-zeta basis, and MP2 in a quadruple-zeta one, in the DFT code, 3 runs (5 to 7 atoms): 23 to 59 s each on 16 vCPUs (AMD EPYC).", "CCSD(T) in a triple-zeta basis, and MP2 in a quadruple-zeta one, in the DFT code, 2 runs (2 atoms): 3 s each on 4 vCPUs (AMD EPYC).", "search for the saddle point, with the learned potential OrbMol-v2 (7 atoms): 69 s on 4 vCPUs (Intel Xeon).", "PBE0-D3(BJ) saddle search and vibrations, in the DFT code (7 atoms): 597 s on 4 vCPUs (AMD EPYC)."]}